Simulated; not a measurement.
{"formula": "Zn5Co19O32", "space_group": "R3m", "property": "effective masses", "method": {"name": "r²SCAN+U without spin–orbit coupling or phonons, as the bare bands' conductivity masses, averaged over each edge's carriers at 300 K", "program": "The DFT code and BoltzTraP2 26.3.1"}, "notes": ["A carrier's mass is the harmonic mean over directions.", "The distance to the next band is the least at one k-point, among the states within 0.1 eV of the edge.", "The masses are averaged over magnetic domains.", "The moments are held in their order, which a real crystal may have lost at 300 K. Another order, even of nearly the same energy, can halve or double a heavy mass.", "Values are capped at 50 mₑ. A heavier mass is only rough, and the interpolation's noise can make it far too light.", "The calculated cell is nearly 4 copies of a smaller one. That folds the bands, so the next band can be the same one, brought from another wavevector.", "These masses can depend strongly on the U, and with the same U two codes differed by a quarter in one of our tests. Real carriers in such a crystal may hop as small polarons, which are left out.", "The remaining notes are on the crystal's structure and ground state.", "In our tests on oxides, the gap in r²SCAN with a U missed measured ones by 0.5 eV on average, and was about as often too wide as too narrow.", "r²SCAN+U can choose the wrong magnetic order, or give one to a crystal that really has none."], "caution": "Some of these results are doubtful; see the notes after them.", "values": {"electron_mass_mₑ": 1.3, "electron_masses_by_direction_mₑ": {"in the ab plane": 1.1, "along c": 2.0}, "electron_density_of_states_mass_mₑ": 2.4, "effective_density_of_conduction_states_at_300_K_per_cm3": 9.5e+19, "distance_to_the_next_conduction_band_of_its_spin_eV": 0.01, "hole_mass_mₑ": 26, "hole_masses_by_direction_mₑ": {"in the ab plane": 19, "along c": "over 50"}, "hole_density_of_states_mass_mₑ": 14, "effective_density_of_valence_states_at_300_K_per_cm3": 1.3e+21, "distance_to_the_next_valence_band_of_its_spin_eV": 0.0}, "structure": {"cell": {"a": 5.71, "c": 55.937}, "sites": [["Zn", "3a", 0, 0, 0], ["Zn", "3a", 0, 0, 0.0624], ["Zn", "3a", 0, 0, 0.25], ["Zn", "3a", 0, 0, 0.5001], ["Zn", "3a", 0, 0, 0.5625], ["Co", "3a", 0, 0, 0.1562], ["Co", "3a", 0, 0, 0.3125], ["Co", "3a", 0, 0, 0.4063], ["Co", "3a", 0, 0, 0.6562], ["Co", "3a", 0, 0, 0.7499], ["Co", "3a", 0, 0, 0.8126], ["Co", "3a", 0, 0, 0.9062], ["Co", "9b", 0.1667, 0.8333, 0.1146], ["Co", "9b", 0.1666, 0.8334, 0.3645], ["Co", "9b", 0.1666, 0.8334, 0.6145], ["Co", "9b", 0.1666, 0.8334, 0.8646], ["O", "3a", 0, 0, 0.0971], ["O", "3a", 0, 0, 0.2153], ["O", "3a", 0, 0, 0.3472], ["O", "3a", 0, 0, 0.4653], ["O", "3a", 0, 0, 0.5972], ["O", "3a", 0, 0, 0.7152], ["O", "3a", 0, 0, 0.8473], ["O", "3a", 0, 0, 0.9653], ["O", "9b", 0.1482, 0.8518, 0.1783], ["O", "9b", 0.1481, 0.8519, 0.4282], ["O", "9b", 0.1482, 0.8518, 0.6782], ["O", "9b", 0.1482, 0.8518, 0.9282], ["O", "9b", 0.1853, 0.8147, 0.3009], ["O", "9b", 0.1853, 0.8147, 0.8009], ["O", "9b", 0.1851, 0.8149, 0.0509], ["O", "9b", 0.1852, 0.8148, 0.5509]], "relaxed_in": "r²SCAN+U (U = 2.3 eV on Co)", "starting_structure": "a calculated one from the Materials Project"}, "ground_state": {"method": "r²SCAN+U", "program": "dft", "energy_above_hull_meV_per_atom": 0, "magnetic_order": "antiferromagnetic"}, "notes_on_the_results": {"notes": ["Holes: 18.7 mₑ in the ab plane and 160 along c, with a harmonic mean of 26.5. Their density-of-states mass, with all bands and valleys, is 14.1 mₑ. At the edge's own wavevector, the next band of its spin lies 0.02 eV lower. Among the states within 0.1 eV of the edge, that vertical distance falls to zero."], "on_the_method": {"known_error": "We have no test on magnets or on bands as narrow as its holes', whose masses depend strongly on the functional and the U, and whose real carriers often hop as small polarons."}}, "run_times": {"this_property": ["r²SCAN+U single point with band energies, 17 runs (112 atoms, 64 k-points, spin-polarised): from 9.2 min (bands at 1 k-point) to 39 min (bands at 80 k-points) on 16 vCPUs, summing to 6.8 h.", "BoltzTraP2, band interpolation and Boltzmann transport (112 atoms, 86 bands, 466 irreducible k-points): 25 s on 4 vCPUs (Intel Xeon).", "Together these used 109 vCPU-hours."]}}